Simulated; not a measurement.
{"formula": "Fe9Ir3B4", "space_group": "Pm", "property": "plasma frequency and Fermi velocity", "method": {"name": "r²SCAN", "program": "The DFT code and BoltzTraP2 26.3.1", "known_error": "In our tests on 28 metals, its plasma frequencies missed the measured ones by 13% in the median and were mostly too high, most of all in the magnets Fe and FeSn, at 1.7 and 2.6 times the measured."}, "notes": ["BoltzTraP2 interpolated the bands from 905 irreducible k-points. The sums over the Fermi surface are at 300 K, without spin–orbit coupling. The plasma frequency is Drude's, unscreened. All electrons are taken to have one mean free path λ, which isn't calculated. Correlations that make electrons heavier are left out.", "These are the figures of the magnetic order that is given, and can change much with that order.", "The remaining notes are on the crystal's structure and ground state.", "r²SCAN puts the magnetic metals Cr, Fe and Co too low in energy beside many of their compounds, so one that has been made can seem unstable, most of all where that element is among its competing phases.", "r²SCAN can give a metal moments that are too large, or that the real one lacks, and can choose the wrong order."], "values": {"plasma_frequency_eV": 2.7, "rms_fermi_velocity_1e5_m_per_s": 2.45, "resistivity_times_mean_free_path_1e-16_ohm_m2": 20.1, "lowest_plasma_frequency_eV": 2.55, "highest_plasma_frequency_eV": 2.95, "resistivity_times_mean_free_path_along_best_axis_1e-16_ohm_m2": 17.6, "resistivity_times_mean_free_path_along_worst_axis_1e-16_ohm_m2": 21.8, "spin_polarisation_of_current_percent": 38}, "structure": {"cell": {"a": 4.39, "b": 7.063, "c": 5.462, "beta": 90.26}, "sites": [["Fe", "1a", 0, 0, 0], ["Fe", "2c", 0.0279, 0.3001, 0.2977], ["Fe", "2c", 0.244, 0.3025, 0.8008], ["Fe", "2c", 0.5336, 0.1861, 0.1462], ["Fe", "2c", 0.7461, 0.1923, 0.658], ["Ir", "1a", 0.2583, 0, 0.5023], ["Ir", "1b", 0.5035, 0.5, 0.449], ["Ir", "1b", 0.7646, 0.5, 0.9502], ["B", "1a", 0.4616, 0, 0.8545], ["B", "1a", 0.7946, 0, 0.3627], ["B", "1b", 0.302, 0.5, 0.0933], ["B", "1b", 0.9684, 0.5, 0.592]], "relaxed_in": "r²SCAN", "starting_structure": "a calculated one from the Materials Project"}, "ground_state": {"method": "r²SCAN", "program": "dft", "energy_above_hull_meV_per_atom": 42, "magnetic_order": "ferromagnetic"}, "notes_on_the_results": {"notes": ["The plasma frequency is 2.95 eV normal to the bc plane, 2.58 along b and 2.55 along c, with a root mean square of 2.70.", "The resistivity times λ is 17.6 × 10⁻¹⁶ Ω m² at 6° from the normal to the bc plane, 21.4 at 6° from c and 21.8 along b, with a harmonic mean of 20.1.", "The mean plasma frequency is 2.24 eV for the majority spin and 1.50 eV for the minority spin, which add in squares. In these sums the two spins have 0.12 and 0.37 states per eV and atom, with root-mean-square velocities of 4.14 and 1.56 × 10⁵ m/s. With one relaxation time, the current's spin polarisation is 38%, in favour of the majority spin."]}, "run_times": {"this_property": ["r²SCAN single point with band energies, 8 runs (16 atoms, 504 k-points, spin-polarised): from 44 s (bands at 175 k-points) to 2.2 min (bands at 320 k-points) on 16 vCPUs (AMD EPYC), summing to 11 min.", "BoltzTraP2, band interpolation and Boltzmann transport, 3 runs (16 atoms, 15 bands): from 6 s (135 irreducible k-points) to 11 s (905 irreducible k-points) on 4 vCPUs (AMD EPYC), summing to 25 s.", "Together these used 2.9 vCPU-hours."]}}